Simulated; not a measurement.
{"formula": "LaYSe3", "space_group": "Pnma", "property": "lattice thermal conductivity", "of": {"temperature_K": 600}, "method": {"name": "the phonons' Boltzmann equation with three-phonon, four-phonon and isotope scattering, and wave-like tunnelling between branches, on forces from r²SCAN+rVV10", "program": "The DFT code, phono3py 4.13 and FourPhonon 1.3, with our own scripts for the force constants", "known_error": "In our test of r²SCAN near 300 K on 44 crystals that are bonded in three dimensions, it lay typically 13% above single crystals' measured values and 50% above polycrystals', and one in ten was off by a factor of 2."}, "notes": ["The crystal is taken as perfectly ordered, and any mixing of its elements on one kind of site, as in a solid solution, would usually lower the conductivity, and greatly if their masses differ widely.", "The conductivity is a mean over directions, for the perfect lattice as it is at 0 K, whether or not that survives to this temperature.", "The force constants were fitted to the forces in 70 randomly displaced supercells, with Born charges found by perturbation theory with r²SCAN.", "The strongest bonds set the cubic forces' share, which says little of a loosely held atom.", "The carriers' medians are weighted by the heat that each mode carries, and that of the free path needn't be the product of the other two. These medians follow whichever modes still carry the heat, so more scattering can raise them.", "Branches are counted from the lowest at each wavevector.", "The phonons' mesh has 315 wavevectors, and a listed mode's share of the heat is that of all its equivalent wavevectors together. The modes nearest Γ also stand for the longer waves that the mesh misses, so their shares, and those of the lowest frequencies, depend on the mesh.", "Tunnelling between branches is in the conductivity, and is left out of the shares of the heat and of the medians.", "An element's sites are numbered in the order in which the structure lists them.", "Wavevectors q are in the reciprocal axes of the conventional cell."], "caution": "The crystal's structure or ground state is in some doubt; see the notes after the results.", "values": {"conductivity_W_per_m_K": 1.2, "conductivity_by_axis_W_per_m_K": {"a": 1.1, "b": 1.7, "c": 0.89}, "isotopically_pure_conductivity_W_per_m_K": 1.2, "conductivity_in_100_nm_grains_W_per_m_K": 1.1, "conductivity_by_axis_within_one_100_nm_grain_W_per_m_K": {"a": 1.0, "b": 1.5, "c": 0.8}, "frequency_below_which_heat_is_carried_in_100_nm_grains_cm-1": {"50%": 59, "90%": 133}, "percent_of_heat_by_the_lowest_three_branches_in_100_nm_grains": 41, "lattice_thermal_diffusivity_mm2_per_s": 0.79, "isochoric_heat_capacity_MJ_per_m3_K": 1.57, "heat_carriers": {"median_free_path_nm": 6.9, "median_speed_km_per_s": 2.2, "median_lifetime_ps": 2.8, "percent_of_heat_capacity_that_carries_half_the_heat": 1.6}, "frequency_below_which_heat_is_carried_cm-1": {"50%": 53, "90%": 126}, "percent_of_heat_by_frequency_cm-1": {"0 to 20": 10, "20 to 40": 27, "40 to 60": 20, "60 to 80": 15, "80 to 100": 11, "100 to 120": 5, "120 to 140": 4, "140 to 160": 2, "160 to 180": 2, "over 180": 3}, "percent_of_heat_by_branch": {"1": 15, "2": 17, "3": 16, "4": 5, "5": 8, "6": 3, "7 to 60": 36}, "modes_that_carry_the_most_heat": [{"branch": 3, "at": "q = (0, 1/15, 0)", "equivalent_wavevectors": 2, "frequency_cm-1": 25, "speed_km_per_s": 4.7, "lifetime_ps": 29, "percent_of_heat": 4.9}, {"branch": 5, "at": "q = (1/7, 1/15, 1/3)", "equivalent_wavevectors": 8, "frequency_cm-1": 48, "speed_km_per_s": 4.2, "lifetime_ps": 4.7, "percent_of_heat": 2.6}, {"branch": 3, "at": "q = (1/7, 1/15, 0)", "equivalent_wavevectors": 4, "frequency_cm-1": 37, "speed_km_per_s": 4.5, "lifetime_ps": 6.1, "percent_of_heat": 2.0}, {"branch": 2, "at": "q = (1/7, 1/15, 1/3)", "equivalent_wavevectors": 8, "frequency_cm-1": 26, "speed_km_per_s": 2.4, "lifetime_ps": 9.8, "percent_of_heat": 1.8}, {"branch": 2, "at": "q = (0, 1/15, 0)", "equivalent_wavevectors": 2, "frequency_cm-1": 15, "speed_km_per_s": 2.9, "lifetime_ps": 27, "percent_of_heat": 1.7}, {"branch": 5, "at": "q = (1/7, 0, 1/3)", "equivalent_wavevectors": 4, "frequency_cm-1": 40, "speed_km_per_s": 4.0, "lifetime_ps": 5.7, "percent_of_heat": 1.7}, {"branch": 2, "at": "q = (1/7, 0, 0)", "equivalent_wavevectors": 2, "frequency_cm-1": 17, "speed_km_per_s": 2.8, "lifetime_ps": 21, "percent_of_heat": 1.6}, {"branch": 1, "at": "q = (0, 1/15, 0)", "equivalent_wavevectors": 2, "frequency_cm-1": 13, "speed_km_per_s": 2.5, "lifetime_ps": 27, "percent_of_heat": 1.3}], "heat_capacity_weighted_anharmonic_linewidth_percent_of_frequency": 3.3, "cubic_forces_at_classical_thermal_displacements_percent_of_harmonic": 23, "four_phonon_percent_of_heat_carrying_phonons_scattering": 11, "tunnelling_percent_of_conductivity": 23}, "structure": {"cell": {"a": 7.782, "b": 4.198, "c": 16.047}, "sites": [["La", "4c", 0.1396, 0.25, 0.2001], ["Y", "4c", 0.272, 0.25, 0.9567], ["Se", "4c", 0.0099, 0.25, 0.3951], ["Se", "4c", 0.1526, 0.25, 0.7846], ["Se", "4c", 0.3742, 0.25, 0.5602]], "relaxed_in": "r²SCAN+rVV10", "starting_structure": "a calculated one from the Alexandria database"}, "ground_state": {"method": "r²SCAN+rVV10", "program": "dft", "energy_above_hull_meV_per_atom": 3, "magnetic_order": "none"}, "notes_on_the_results": {"notes": ["The conductivity would be 11% higher without four-phonon scattering, and unchanged in the relaxation-time approximation.", "Our own correction for the longest sound waves, which phono3py's mesh samples poorly, gives 9% of the conductivity.", "The grains' walls are taken to scatter every phonon. The conductivity in grains includes 0.29 W/(m K) of tunnelling, which was calculated again with the walls' scattering added to the modes' widths. The values by axis within one grain include tunnelling.", "Tunnelling isn't calculated again for the mean values without four-phonon scattering and with one isotope of each element, but is held at 0.29 W/(m K).", "By the fitted force constants, the lowest optical mode at Γ is 46 cm⁻¹, moving the atoms mostly along a, with 62% of its kinetic energy on La and 33% on Se (26% on Se2); and the lowest mode of the waves that double the cell, at q = (0, 0, 1/2), is 26 cm⁻¹, moving the atoms mostly along a, with 48% of its kinetic energy on Se (17% on Se2 and 16% on Se3), 33% on La and 19% on Y. Under 40 cm⁻¹ the fit can be off by tens of cm⁻¹, and can hide a weak instability. A mode can be low because its atoms are heavy, so these shares needn't show which atom is held most loosely.", "A separate calculation of its harmonic spectrum, by frozen waves, found no imaginary mode at its own wavevectors.", "The remaining notes are on the crystal's structure and ground state.", "At its size, the gap in r²SCAN+rVV10 is typically 20 to 40% too narrow, by our tests, and can be under half the real one."]}, "run_times": {"this_property": ["Drawing of randomly displaced supercells: 1 s on 4 vCPUs (AMD EPYC).", "r²SCAN+rVV10 single point, 74 runs: from 10 s (60 atoms, 4 k-points) to 1.8 min (100 atoms, 2×2×2 k-mesh) on 16 vCPUs, summing to 41 min.", "r²SCAN DFPT permittivity and Born charges with their ground state (20 atoms, 40 k-points, further k-points of its own for the field's response): 2.2 min on 16 vCPUs (Intel Xeon).", "phono3py and FourPhonon, phonon Boltzmann transport with three-phonon scattering and randomly sampled four-phonon processes, after a fit of force constants to given forces (20 atoms, 315 three-phonon q-points): 3.2 min on 16 vCPUs (Intel Xeon).", "Together these used 12 vCPU-hours."]}}